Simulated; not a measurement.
{"formula": "Rh5Ge3", "space_group": "Pbam", "property": "relaxed structure and formation energy", "method": {"name": "r²SCAN", "program": "dft", "known_error": "On alloys and other crystals with few anions or none in our tests, it missed measured formation enthalpies by 0.05 eV per atom and volumes by 1.5% on average. Its competing phases and elements may have used one too. Put on one zero, their energies agreed within 0.13 meV per atom in nine of ten, but about one magnetic run in fifty ended in another state."}, "notes": ["A learned potential took the relaxation's first steps, and DFT finished it. No distortion of lower symmetry was looked for, except any that an order of spins or orbitals brings, so the crystal may be unstable against one.", "The hull is built from a list of measured and predicted phases of these elements, in the same method. Most of those were relaxed by a learned potential and then loosely by DFT, which in a few left the potential's cell as it was.", "In our tests the cohesive energies of 22 transition metals missed by 0.4 eV per atom on average, and a compound carries its elements' errors in proportion.", "The states at the Fermi level are averaged over about 0.1 eV.", "A label such as Rh1 counts that element's sites, in the structure's order.", "The formation energy is relative to fcc Rh and diamond Ge.", "Our list of phases has no other structure of this formula, so none was compared."], "structure": {"cell": {"a": 5.482, "b": 10.497, "c": 3.943}, "sites": [["Rh", "2a", 0, 0, 0], ["Rh", "4g", 0.1596, 0.2856, 0], ["Rh", "4h", 0.1637, 0.6085, 0.5], ["Ge", "2c", 0, 0.5, 0], ["Ge", "4h", 0.0917, 0.8444, 0.5]], "relaxed_in": "r²SCAN", "before_relaxation": {"source": "a calculated one from the Materials Project", "space_group": "Pbam", "cell": {"a": 5.487, "b": 10.492, "c": 3.949}, "sites": [["Rh", "2a", 0, 0, 0], ["Rh", "4g", 0.16, 0.2854, 0], ["Rh", "4h", 0.1645, 0.6083, 0.5], ["Ge", "2c", 0, 0.5, 0], ["Ge", "4h", 0.0921, 0.8444, 0.5]]}}, "values": {"formation_energy_eV_per_atom": -0.474, "energy_above_hull_meV_per_atom": 25, "cohesive_energy_eV_per_atom": 5.33, "band_gap_eV": 0.0, "states_at_fermi_level_per_eV_per_atom": 0.61, "unenhanced_sommerfeld_coefficient_mJ_per_K2_per_mol_of_atoms": 1.44, "density_g_per_cm3": 10.72, "volume_Å3_per_atom": 14.18, "magnetic_order": "none", "dimensions_of_bonding": 3, "is_polar": false, "nearest_neighbours_Å": {"Rh–Ge": 2.4}, "neighbours": {"Rh1": "6 Ge (4 at 2.61 and 2 at 2.74 Å) and 8 Rh (2 at 2.92, 4 at 2.93 and 2 at 3.12 Å)", "Rh2": "5 Ge (1 at 2.42, 2 at 2.48 and 2 at 2.77 Å) and 8 Rh at 2.84 to 3.12 Å", "Rh3": "5 Ge (4 at 2.40 to 2.51 and 1 at 3.08 Å) and 7 Rh (4 at 2.88, 1 at 2.90 and 2 at 2.93 Å)", "Ge1": "8 Rh (2 at 2.42, 4 at 2.45 and 2 at 2.74 Å) [cube]", "Ge2": "9 Rh at 2.40 to 3.08 Å"}, "shortest_distances_of_other_pairs_Å": {"Ge–Ge": 3.38}, "lowest_mixture_of_other_formulas": [{"formula": "Rh3Ge2", "space_group": "P-3m1", "share_of_atoms": 0.625, "formation_energy_eV_per_atom": -0.516, "structure_is_by_analogy": true}, {"formula": "Rh2Ge", "space_group": "Pnma", "share_of_atoms": 0.375, "formation_energy_eV_per_atom": -0.468, "structure_is_from": "the Materials Project"}], "energy_above_that_mixture_meV_per_atom": 25}, "measured": ["Measured: band gap 0 eV (a metal, no gap).", "Measured: density 10.7 g/cm³.", "Measured: density 11.6 g/cm³ (orthorhombic, pycnometric).", "Measured: density 10.6 g/cm³ (experimental, not X-ray)."], "notes_on_the_results": {"notes": ["The relaxed crystal is itself among the listed phases, one from the Materials Project, and the Materials Project or the COD lists a sample in its space group.", "No lower state came from starting with parallel or opposed spins."]}, "run_times": {"relaxation_and_ground_state": ["The learned potential PET-MAD, first guess at the structure, which DFT may not use (16 atoms): 14 s on 4 vCPUs (AMD EPYC).", "r²SCAN single point, 12 runs: from 17 s (16 atoms, 140 k-points, spin-polarised, light settings) to 84 s (32 atoms, 80 k-points, spin-polarised, light settings) on 4 vCPUs, summing to 7.2 min.", "r²SCAN single point (32 atoms, 80 k-points, spin-polarised, light settings): 23 s on 16 vCPUs (AMD EPYC).", "r²SCAN relaxation (16 atoms, 180 k-points, 6 steps): 26 s on 4 vCPUs (AMD EPYC 9R45).", "r²SCAN single point with band energies (16 atoms, 192 k-points, bands at 198 k-points): 55 s on 4 vCPUs (Intel Xeon 6975P-C).", "Together these used 41 vCPU-minutes."]}}